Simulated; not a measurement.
{"formula": "LaRh4O8", "space_group": "R-3m", "property": "band gap", "method": {"name": "HSE06, without phonons or spin–orbit coupling", "program": "The DFT code, with its own PAW data", "known_error": "We have no test on such magnets, and in our tests on 44 magnetic insulators of 3d metals HSE06 missed the measured gap by 0.7 eV on average."}, "notes": ["In our tests on eight semiconductors of Ru or Ir, HSE06's gaps were 0.3 eV wider than measured on average, and r²SCAN's were the nearer in six.", "An atomic sphere holds only a third to three quarters of a 4d or 5d ion's spin.", "The remaining notes are on the crystal's structure and ground state.", "Without a U, r²SCAN can turn an insulating oxide or halide with moments into a metal.", "r²SCAN can give a metal moments that are too large, or that the real one lacks, and can choose the wrong order."], "caution": "Some of these results are doubtful; see the notes after them.", "values": {"band_gap_eV": 0.32, "gap_type": null, "least_direct_gap_eV": null, "sizes_of_the_largest_moments_within_atomic_spheres_μB": {"O": 0.24, "Rh": 0.16}}, "structure": {"cell": {"a": 6.156, "c": 16.311}, "sites": [["La", "3a", 0, 0, 0], ["Rh", "3b", 0, 0, 0.5], ["Rh", "9d", 0.5, 0, 0.5], ["O", "6c", 0, 0, 0.2228], ["O", "18h", 0.1664, 0.8336, 0.5626]], "relaxed_in": "r²SCAN", "starting_structure": "a calculated one from the Alexandria database"}, "ground_state": {"method": "r²SCAN", "program": "dft", "energy_above_hull_meV_per_atom": 60, "band_gap_eV": 0.0, "magnetic_order": "ferromagnetic", "kind_of_order_is_decided_in_this_method": false}, "notes_on_the_results": {"notes": ["By itself the majority spin has a gap of 3.43 eV, and the minority spin one of 0.32.", "The band edges were sought over the whole zone, but the least direct gap wasn't.", "HSE06's state is the lowest that the DFT code found in a search among other orbitals, spin states and valences, in the ground state's cell and magnetic order.", "It lies 0.5 meV per atom below the state that HSE06 reaches without a search, which has no gap.", "So the result hangs on a very small difference in energy.", "Its electrons have less symmetry than the structure, which wasn't relaxed in that state.", "A distortion would probably widen the gap.", "The search can miss a lower state, and doesn't try orders of the charges or orbitals that need a larger cell.", "The gap is from a k-mesh of 108 points, and changes by under 1% on one of 256.", "HSE06 can hold up moments and open a false gap in a compound of a 4d or 5d metal that is really a metal, as many ruthenates and molybdates are.", "The remaining notes are on the crystal's structure and ground state.", "The magnetic order is undecided, since a rougher run with opposed spins, which are slight within the atomic spheres, ended near or below parallel spins and wasn't followed up.", "The ground state's Fermi level lies about 0.3 eV below a gap of about 1.5 eV, with 1 hole between them for every 13 atoms."]}, "run_times": {"this_property": ["HSE06 single point (13 atoms, 108 k-points, spin-polarised): 32 s on 16 vCPUs (Intel Xeon).", "HSE06 search for a lower state of the electrons (13 atoms, 108 k-points, spin-polarised): 8.4 min on 16 vCPUs (Intel Xeon).", "HSE06 single point with a search for the band edges (13 atoms, 108 k-points, spin-polarised): 48 s on 16 vCPUs (Intel Xeon).", "HSE06 single point with a search for the band edges, on a denser k-mesh (13 atoms, 256 k-points, spin-polarised): 1.9 min on 16 vCPUs (Intel Xeon).", "Together these used 3.1 vCPU-hours."]}}